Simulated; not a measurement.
{"material": "ZrO2 with Er on 18.8% of the cation sites and compensating vacancies on 4.69% of the O sites, stress-free", "series": ["ZrO2 with 6 X on cation sites and 3 anion vacancies, in a cell of 32 formula units, stress-free: the element X changes", "Fluorite oxides with 6 Er on cation sites and 3 anion vacancies, in a cell of 32 formula units, stress-free: the host changes", "ZrO2 with 2n Er on cation sites and n anion vacancies, in a cell of 32 formula units, stress-free: the number n changes"], "method": "Plane-wave PAW DFT in our DFT code, with static nuclei, in a neutral periodic cell of 32 formula units, Zr26Er6O61. Structures were searched with the learned potential PET-MAD, which also proposed the steps, and relaxed on r²SCAN+rVV10's forces at the k-point (¼, ¼, ¼). Values in r²SCAN, PBEsol and LDA are each relaxed again in that functional, on its own lattice, and HSE06's are single points on the r²SCAN+rVV10 structures. Energies, gaps and charges are taken on four k-points that include Γ, after a search for lower electronic states, which also tries spin in the main method, and in the others if the gap is narrow. A gap is between the last filled and the first empty level there, a defect's included. The smooth cutoff is centred at 570 eV, or 510 eV in HSE06. The cell's edges are free and its angles held. The polar phase's long axis is a, its polar and spacer layers alternate along b, and its polar axis is c. Space groups are those of the pure oxides. The starting state was tested for a plateau by relaxing its atoms further, towards 0.001 eV/Å, and then its cell if they moved, and any fall of over 0.5 meV per formula unit was kept. The reversed states and any minimum on a route weren't tested so. The cations are in one fixed quasi-random arrangement. The 4f shell of Er is held in the core. Coordinations are Hoppe's effective ones, with their weighted bond lengths. The dopants' and vacancies' sites aren't searched again in the reversed state, so it can differ in energy. Uniform reversal is a climbing elastic band on which the rows of anions along c are held in step, as is the ions' net shift along a and b. The atoms are otherwise free. A barrier is its top over the starting state. That top wasn't tested for a second unstable direction, so a lower way may lie beside it. The polarisation is half the charge that a reversal moves along c, by Berry phases. Those phases, and the images' and the reversed state's energies, are at (¼, ¼, ¼). The steepest slope is the field along c at which the band's own path would run downhill throughout. Nothing is relaxed in a field, so it only estimates the intrinsic coercive field. Real films switch by nuclei and moving walls, at lower fields.", "known_errors": ["The checks against measurements give mean differences, for r²SCAN+rVV10 unless another method is named. Our marks were set beforehand. A value's is in brackets, and changes between compositions or stresses have to be within 50% of their size, with 80% going the right way.", "The polarisation by the tetragonal route, against spontaneous ones inferred from Y-doped HfO2 films: 12% off on 3 values (mark 20%). This met our marks.", "That polarisation, against √3 times the remanent one of (111) HfO2 films with Ce, Y or Zr: 2.1 times as large on 5 values (mark 20%); the changes are 46% off; 2 of 2 go the right way. This missed our marks. A remanent value counts only the part of a film that is polar and switches.", "The steepest slope of a uniform reversal's energy against its polarisation, on the route where it's least, against the coercive fields along c of (111) HfO2 films with Ce, Y or Zr: 7.7 times as large on 5 values (mark 50%). This missed our marks. Films switch by nuclei and moving walls.", "Barriers have no measured values. Other dopants weren't checked, nor the effects of vacancies or strain.", "VASP's r²SCAN+rVV10 differs by 4% on 22 barriers (of 74 meV per formula unit on average).", "In undoped crystals, on 24 barriers (of 106 meV per formula unit on average), the differences from the RPA are 5% for r²SCAN+rVV10, 7% for r²SCAN, 5% for PBEsol, 9% for LDA and 12% for HSE06.", "The free path is searched twice, the second time harder, and the lower sound one is kept. ", "Our DFT code warns that the Berry phases' mesh is coarse, but 2×2×4 k-points changed 15 polarisations by 0.3% at most.", "Another quasi-random arrangement of the dopants changed 48 uniform barriers by 11% on average, and 37 meV per formula unit at most."], "doubts": ["Some of these results are doubtful; see the notes after them."], "starting_state": {"r²SCAN+rVV10": {"a_b_c_A": [5.236, 5.123, 5.159], "volume_per_cation_site_A3": 34.6, "by_element": {"Er": {"coordination": 6.5, "bond_A": 2.268, "bader_charge_e": 2.2}, "Zr": {"coordination": 6.5, "bond_A": 2.143, "bader_charge_e": 2.68}, "O": {"coordination": 3.4, "bond_A": 2.16, "bader_charge_e": -1.36}}, "mean_anion_shifts_from_fluorite_A": {"tetragonal_along_a": 0.27, "polar_along_c": 0.176, "antipolar_along_c": 0.166}}, "gap_eV": {"r²SCAN+rVV10": 3.9, "HSE06": 5.02}}, "uniform_reversal": {"by the tetragonal structure": {"motion": "The threefold oxygens go back through their fluorite sites, and the same layers end polar.", "no_band_to_a_reversed_state": "In r²SCAN+rVV10 the reversed state relaxed to a structure nearer to the cubic phase. It ended 0.29 Å rms from the pure cubic phase, with 2 atoms over 0.7 Å from its sites, and 18% of the way to the polar phase.", "r²SCAN+rVV10": {"tetragonal_minimum": "a distorted one, in which only 49% of the Hf and Zr that could have eight bonds keep them", "anions'_mean_travel_against_the_cations_A": 0.176, "effective_charge_of_an_anion_over_that_travel_e": -2.07, "images": {"charge_switched_uC_per_cm2": [0.0, 4.2, 7.4, 12.3, 19.2, 25.7, 32.3], "energy_meV_per_formula_unit": [0.0, 4.8, 11.2, -3.6, -24.5, -46.1, -56.5], "largest_force_left_eV_per_A": 0.03}}, "top": {"r²SCAN+rVV10": {"a_b_c_A": [5.219, 5.136, 5.155], "volume_per_cation_site_A3": 34.55, "by_element": {"Er": {"coordination": 6.5, "bond_A": 2.27, "bader_charge_e": 2.21}, "Zr": {"coordination": 6.5, "bond_A": 2.141, "bader_charge_e": 2.68}, "O": {"coordination": 3.4, "bond_A": 2.158, "bader_charge_e": -1.36}}, "mean_anion_shifts_from_fluorite_A": {"tetragonal_along_a": 0.26, "polar_along_c": 0.131, "antipolar_along_c": 0.117}}, "gap_eV": {"r²SCAN+rVV10": 4.17, "HSE06": 5.29}}}, "with the layers changing roles": {"motion": "The spacer layers turn polar as the polar ones turn into spacers. Halfway is the Pbcn structure, or the tetragonal one where the antipolar shift vanishes.", "no_band_to_a_reversed_state": "In r²SCAN+rVV10 the reversed state relaxed to a structure nearer to the tetragonal phase. It ended 0.26 Å rms from the pure tetragonal phase, with 1 atom over 0.7 Å from its sites, and 14% of the way to the antipolar phase."}, "across the cation planes": {"motion": "The threefold oxygens go on through a plane of cations, by the Pbcm structure. That moves charge the opposite way to the other two routes.", "no_band_to_a_reversed_state": "In r²SCAN+rVV10 the reversed state relaxed to a structure nearer to the cubic phase. It ended 0.36 Å rms from the pure cubic phase, with 6 atoms over 0.7 Å from its sites, and 15% of the way to the polar phase."}}, "notes_on_the_results": {"doubts": ["The cell that is listed as the polar phase is strongly distorted, and lies 38% of the way to the tetragonal phase. The other energies count from it.", "Of two searches for the stress-free polar phase, before any neutral vacancy was added, the less distorted cell was kept, which lay 38% of the way to another phase or variant. The other, at 40%, was 6 meV per formula unit lower in r²SCAN+rVV10.", "In LDA, the polar phase relaxed to a structure nearer to the tetragonal phase. It ended 0.21 Å rms from the pure tetragonal phase, with 1 atom over 0.7 Å from its sites, and 13% of the way to the polar phase."]}, "run_times": ["tighter r²SCAN+rVV10 relaxations of the phases in our DFT code, 11 runs (93 atoms): 40 to 315 s each on 8 vCPUs (AMD EPYC, Intel Xeon).", "one route's r²SCAN+rVV10 relaxations and elastic bands in our DFT code, with starts and steps from PET-MAD, 3 runs (93 atoms): 485 to 1,329 s each on 8 vCPUs (AMD EPYC).", "r²SCAN+rVV10 single points in our DFT code, with a search for lower electronic states and Bader charges (93 atoms): 690 s on 16 vCPUs (Intel Xeon).", "the phases, bands and saddle relaxed again in r²SCAN, in our DFT code, with steps from PET-MAD (93 atoms): 227 s on 8 vCPUs (Intel Xeon).", "tighter r²SCAN relaxations of the phases in our DFT code (93 atoms): 436 s on 8 vCPUs (Intel Xeon).", "r²SCAN single points in our DFT code, with a search for lower electronic states (93 atoms): 201 s on 16 vCPUs (Intel Xeon).", "the phases, bands and saddle relaxed again in PBEsol, in our DFT code, with steps from PET-MAD (93 atoms): 156 s on 8 vCPUs (AMD EPYC).", "tighter PBEsol relaxations of the phases in our DFT code (93 atoms): 154 s on 8 vCPUs (AMD EPYC).", "PBEsol single points in our DFT code, with a search for lower electronic states (93 atoms): 68 s on 16 vCPUs (AMD EPYC).", "the phases, bands and saddle relaxed again in LDA, in our DFT code, with steps from PET-MAD (93 atoms): 303 s on 8 vCPUs (AMD EPYC).", "tighter LDA relaxations of the phases in our DFT code (93 atoms): 70 s on 8 vCPUs (AMD EPYC).", "LDA single points in our DFT code, with a search for lower electronic states (93 atoms): 132 s on 16 vCPUs (Intel Xeon).", "HSE06 single points in our DFT code, with a search for lower electronic states (93 atoms): 36 s on one H200.", "r²SCAN+rVV10 single points in our DFT code, with a search for lower electronic states and Berry phases (93 atoms): 138 s on 16 vCPUs (AMD EPYC)."]}